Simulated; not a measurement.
{"material": "amorphous SiO₂/largely crystalline HfO₂ with an oxide layer of 50% La and 50% Zr, at 3.6×10¹⁴ cations/cm²", "family": "thinner and thicker dipole layers between amorphous silica and largely crystalline hafnia", "design": {"dopant": "La", "codopant": "Zr", "share": 50, "cations": 4}, "added_cations_1e14_per_cm2": {"La": 1.81, "Zr": 1.81}, "method": "Learned potentials made this structure. NEP89 quenched the two films, and PET-MAD relaxed them, and then, with every mass set to 25 u, melted the middle of the stack at 5000 K, held it at 3200 K for 4.5 ps, cooled it to 1400 K in 9 ps and then to 100 K, and relaxed it. r²SCAN at 500 eV (PAW, Γ point, dipole correction) then relaxed it for up to 12 steps, towards 0.12 eV/Å. Atoms tagged 0 stayed where the potentials put them, and those tagged 2 moved as one body. The undoped stacks' and crystalline oxides' values were calculated beforehand in the DFT code, with the same PAW files. A threshold shift is the vacuum step of a blank, which is the same stack with a layer of HfO₂, less this stack's. The blank's layer has as many cations as this one. What HSE06 adds to the blank is taken from a blank with eight. No cell was tested for whether bonds still join the silica to the hafnia.", "check_against_measurements": "At this dose the method failed its check. With La, Al and Y, mean shifts from the blank were 0.165 V off, where predicting no shift gives 0.166, though the three came out in the measured order. From the stack with no layer, which wasn't the check's zero, they were 0.05 V off. The measured values were interpolated or scaled from other doses, and the other elements and quantities are unchecked at this one. Measured with La alone, in other stacks: −55 mV for each 10¹⁴/cm² (Suarez-Segovia et al., IEEE Electron Device Letters), and −0.35 V from a cap of unknown dose (Sato et al., VLSI Symposium 2008). No measured shift was compared for Zr.", "limits": "There is no silicon channel, gate metal or fixed charge, and the layer was put at the interface by hand. The potentials have no explicit long-range electrostatics. PET-MAD's energies favour large dipoles more than r²SCAN's do, so it probably exaggerates differences between layers. The slab's free faces can set its gap. The melt's height is fixed by an assumed volume for each oxide, which the added thickness mostly repeats.", "note": "This is one small glass. Its step scatters from glass to glass by 0.6 to 1.2 V, depending on the layer, so only the mean of many is a prediction. A state's shares are as the DFT code divides it among the atoms, and another division would give other shares.", "zero_of_the_shifts": "The blank only adds HfO₂ to HfO₂, which should shift nothing, yet its vacuum step lies 0.21 ± 0.05 V from that of the stack with no layer, for an unknown cause. So the zero of these shifts is unsure by about that much, and those from the blank were mostly more negative than the measured ones.", "threshold_shift_of_all_cells_V": {"mean": -0.257, "standard_error": 0.071, "cells": 127, "mean_from_the_stack_with_no_layer": -0.046}, "r2SCAN": {"vacuum_step_hafnia_less_silica_eV": -1.739, "slab_gap_eV": 4.371, "highest_filled_state_shares": {"Si": 0.02, "O": 0.94, "Hf": 0.03, "Zr": 0.0, "La": 0.01}, "lowest_empty_state_shares": {"Si": 0.0, "O": 0.4, "Hf": 0.6, "Zr": 0.0, "La": 0.0}, "threshold_shift_V": -0.086, "largest_force_left_eV_per_angstrom": 0.088, "dopants": {"La": {"effective_coordination_number": 5.07, "oxygen_bond_angstrom": 2.43, "share_of_its_oxygens_on_Si": 0.36, "share_of_its_oxygens_on_Hf": 0.55}, "Zr": {"effective_coordination_number": 4.06, "oxygen_bond_angstrom": 2.005, "share_of_its_oxygens_on_Si": 0.67, "share_of_its_oxygens_on_Hf": 0.44}}, "Si_O_Si_bridges": 43, "oxygens_on_one_Si": 10, "O_O_bonds": 0}, "structure_from_the_learned_potentials": {"cell_angstrom": [10.5, 10.5, 28.0], "elements": "Si O Si O O O O O O Si O O Si O O O Si O O O Si O O O Si O O O O O Si O Si Si Si Si Si Si O O O O O Si Si O O O Si O O Si O Si Si O O Si O Si O O O O Si O O O O O Si O O Hf O O O O O O O O Hf Hf O Hf O O Hf O O O O O O O O O Hf Hf Hf Hf Hf Hf Hf O Hf O O O O O Hf Hf Hf Hf O O O Hf O O O Hf O O O Hf O O O O O Hf Hf O O O O Hf O Hf O O O O O O O Zr La Zr O La O", "tags": "00101001100001000111111100000101000011100011011011010110011001000110111021122122111211212121211222121211122111121121221122221122221212211212122111111111111", "positions_angstrom": [[4.132, 8.754, 5.953], [2.688, 8.373, 5.251], [8.24, 9.718, 12.861], [7.721, 10.191, 6.314], [8.382, 8.239, 12.239], [3.812, 10.216, 6.561], [1.936, 1.716, 6.071], [3.814, 3.067, 10.231], [5.384, 8.312, 11.873], [5.612, 3.394, 6.665], [0.353, 2.418, 8.161], [10.269, 0.332, 6.667], [8.254, 7.881, 8.488], [9.155, 2.714, 10.346], [8.756, 3.938, 7.923], [3.432, 5.638, 8.371], [9.342, 2.672, 8.755], [2.827, 0.594, 10.942], [3.488, 6.77, 12.559], [5.275, 1.264, 9.782], [4.376, 7.187, 11.255], [6.38, 3.577, 10.885], [9.316, 2.496, 12.929], [1.518, 6.303, 10.136], [0.407, 1.832, 6.623], [3.043, 1.366, 8.341], [9.001, 9.326, 8.471], [4.945, 4.82, 6.242], [0.233, 7.231, 5.572], [0.98, 7.478, 12.628], [9.237, 6.753, 6.011], [3.576, 7.746, 9.948], [8.638, 3.799, 6.296], [2.546, 6.866, 8.996], [3.883, 5.871, 6.816], [1.753, 7.31, 6.098], [0.782, 6.229, 11.595], [0.481, 10.142, 14.409], [9.471, 9.855, 13.911], [9.83, 2.774, 5.796], [2.514, 5.866, 5.921], [5.71, 3.415, 8.269], [0.245, 0.897, 11.263], [1.661, 0.944, 12.04], [7.04, 8.724, 6.095], [5.463, 4.452, 13.28], [1.062, 4.9, 12.511], [8.46, 1.379, 8.277], [5.418, 2.925, 9.778], [1.575, 10.236, 13.175], [4.424, 7.41, 6.841], [8.316, 6.886, 11.376], [5.634, 8.903, 5.291], [6.072, 4.872, 11.847], [9.336, 1.643, 11.572], [9.16, 6.843, 7.634], [8.917, 5.226, 5.583], [3.624, 1.457, 9.843], [7.808, 7.31, 9.904], [3.354, 1.25, 6.772], [6.888, 8.104, 7.617], [9.729, 6.171, 11.195], [7.098, 3.296, 6.0], [4.581, 2.198, 6.261], [8.854, 0.055, 7.427], [5.966, 1.678, 15.403], [6.224, 7.258, 14.263], [1.863, 7.658, 7.718], [7.409, 5.753, 12.076], [5.127, 5.802, 10.891], [5.679, 8.516, 13.473], [8.114, 7.74, 5.348], [9.21, 1.593, 22.695], [4.486, 0.36, 15.309], [10.451, 8.348, 18.361], [6.401, 1.591, 22.745], [9.211, 5.096, 22.692], [8.015, 8.58, 19.108], [1.471, 3.342, 20.933], [3.966, 8.592, 22.696], [5.303, 7.135, 16.882], [2.438, 6.973, 17.322], [1.61, 8.884, 17.418], [0.005, 10.34, 22.321], [8.03, 3.197, 16.946], [4.162, 3.422, 18.664], [3.961, 1.598, 22.691], [10.37, 5.411, 17.76], [7.838, 1.593, 21.222], [5.516, 10.164, 16.958], [4.002, 6.841, 20.736], [3.147, 3.495, 16.929], [9.217, 8.594, 22.695], [4.266, 9.104, 14.184], [5.485, 1.787, 18.414], [3.958, 5.096, 22.696], [6.4, 5.091, 22.746], [3.996, 3.349, 20.736], [6.984, 1.49, 17.083], [5.255, 6.842, 22.322], [6.634, 8.505, 17.472], [2.59, 5.094, 21.22], [9.281, 3.477, 18.481], [9.134, 6.764, 18.552], [4.178, 6.773, 18.523], [6.721, 3.343, 20.932], [0.008, 6.842, 22.317], [0.608, 0.228, 17.787], [8.066, 10.234, 17.086], [5.243, 5.052, 18.51], [3.031, 10.451, 16.872], [9.247, 3.341, 20.738], [1.7, 4.992, 17.006], [1.68, 1.79, 16.628], [7.838, 5.093, 21.221], [4.211, 10.444, 18.658], [9.25, 10.341, 20.738], [1.151, 5.093, 22.743], [8.272, 0.413, 11.758], [9.375, 10.21, 18.614], [1.151, 1.592, 22.749], [6.407, 8.594, 22.747], [6.724, 10.342, 20.929], [5.25, 3.343, 22.319], [5.302, 8.584, 18.979], [6.764, 9.759, 13.602], [6.726, 6.844, 20.935], [5.258, 10.341, 22.32], [1.474, 10.343, 20.933], [4.001, 10.339, 20.739], [0.62, 3.008, 17.868], [9.251, 6.844, 20.735], [1.084, 3.622, 15.406], [2.593, 8.594, 21.222], [2.587, 1.593, 21.222], [2.96, 1.572, 19.07], [2.701, 5.036, 19.012], [1.477, 6.844, 20.927], [3.157, 1.725, 15.022], [0.001, 3.341, 22.322], [0.456, 0.977, 15.277], [7.842, 8.593, 21.223], [1.158, 8.591, 22.745], [2.788, 8.869, 19.053], [2.301, 5.887, 15.033], [8.171, 5.07, 19.148], [1.152, 8.879, 15.294], [7.995, 7.044, 16.96], [8.969, 5.052, 14.573], [2.385, 7.552, 14.007], [3.188, 3.838, 13.784], [10.305, 3.936, 13.844], [1.882, 2.371, 12.706], [6.915, 5.47, 15.408], [8.431, 1.574, 18.986]]}, "structure_after_r2SCAN": {"cell_angstrom": [10.5, 10.5, 28.0], "elements": "Si O Si O O O O O O Si O O Si O O O Si O O O Si O O O Si O O O O O Si O Si Si Si Si Si Si O O O O O Si Si O O O Si O O Si O Si Si O O Si O Si O O O O Si O O O O O Si O O Hf O O O O O O O O Hf Hf O Hf O O Hf O O O O O O O O O Hf Hf Hf Hf Hf Hf Hf O Hf O O O O O Hf Hf Hf Hf O O O Hf O O O Hf O O O Hf O O O O O Hf Hf O O O O Hf O Hf O O O O O O O Zr La Zr O La O", "tags": "00101001100001000111111100000101000011100011011011010110011001000110111021122122111211212121211222121211122111121121221122221122221212211212122111111111111", "positions_angstrom": [[4.132, 8.754, 5.953], [2.688, 8.373, 5.251], [8.255, 9.87, 12.814], [7.721, 10.191, 6.314], [8.388, 8.366, 12.257], [3.812, 10.216, 6.561], [1.936, 1.716, 6.071], [3.846, 3.147, 10.221], [5.438, 8.515, 11.66], [5.612, 3.394, 6.665], [0.353, 2.418, 8.161], [10.269, 0.332, 6.667], [8.254, 7.881, 8.488], [9.126, 2.811, 10.327], [8.756, 3.938, 7.923], [3.432, 5.638, 8.371], [9.342, 2.672, 8.755], [2.831, 0.723, 10.933], [3.576, 6.934, 12.423], [5.287, 1.321, 9.815], [4.466, 7.32, 11.117], [6.435, 3.661, 10.846], [9.296, 2.52, 12.9], [1.567, 6.314, 10.135], [0.407, 1.832, 6.623], [3.043, 1.366, 8.341], [9.001, 9.326, 8.471], [4.945, 4.82, 6.242], [0.233, 7.231, 5.572], [1.072, 7.702, 12.495], [9.237, 6.753, 6.011], [3.608, 7.808, 9.833], [8.638, 3.799, 6.296], [2.546, 6.866, 8.996], [3.883, 5.871, 6.816], [1.753, 7.31, 6.098], [0.808, 6.402, 11.564], [0.52, 10.397, 14.308], [9.489, 10.087, 13.849], [9.83, 2.774, 5.796], [2.514, 5.866, 5.921], [5.71, 3.415, 8.269], [0.209, 0.971, 11.144], [1.613, 1.122, 11.938], [7.04, 8.724, 6.095], [5.545, 4.591, 13.188], [1.074, 5.08, 12.462], [8.46, 1.379, 8.277], [5.454, 2.974, 9.784], [1.584, 10.421, 13.062], [4.424, 7.41, 6.841], [8.347, 7.026, 11.366], [5.634, 8.903, 5.291], [6.173, 4.991, 11.766], [9.313, 1.718, 11.52], [9.16, 6.843, 7.634], [8.917, 5.226, 5.583], [3.644, 1.535, 9.822], [7.763, 7.391, 9.916], [3.354, 1.25, 6.772], [6.888, 8.104, 7.617], [9.785, 6.418, 11.102], [7.098, 3.296, 6.0], [4.581, 2.198, 6.261], [8.854, 0.055, 7.427], [6.257, 2.014, 15.028], [6.242, 7.369, 13.958], [1.863, 7.658, 7.718], [7.53, 5.816, 12.043], [5.25, 5.937, 10.806], [5.69, 8.665, 13.271], [8.114, 7.74, 5.348], [9.582, 1.982, 22.314], [4.789, 0.663, 14.914], [10.786, 8.716, 18.086], [6.773, 1.979, 22.364], [9.583, 5.484, 22.311], [8.356, 8.964, 18.73], [1.843, 3.73, 20.552], [4.339, 8.98, 22.315], [5.622, 7.563, 16.531], [2.781, 7.345, 16.973], [1.936, 9.226, 17.143], [0.378, 10.728, 21.94], [8.338, 3.553, 16.581], [4.52, 3.787, 18.276], [4.334, 1.986, 22.31], [10.676, 5.763, 17.39], [8.211, 1.981, 20.841], [5.845, 10.537, 16.582], [4.374, 7.229, 20.355], [3.456, 3.805, 16.576], [9.589, 8.982, 22.314], [4.305, 9.291, 13.966], [5.826, 2.152, 18.044], [4.33, 5.484, 22.315], [6.772, 5.48, 22.365], [4.368, 3.737, 20.355], [7.298, 1.844, 16.676], [5.628, 7.23, 21.941], [6.983, 8.902, 17.107], [2.962, 5.482, 20.839], [9.592, 3.851, 18.124], [9.464, 7.14, 18.162], [4.52, 7.164, 18.141], [7.094, 3.731, 20.551], [0.38, 7.231, 21.936], [0.979, 0.581, 17.539], [8.414, 10.612, 16.708], [5.589, 5.408, 18.0], [3.36, 10.754, 16.52], [9.62, 3.729, 20.357], [2.012, 5.313, 16.699], [1.99, 2.107, 16.364], [8.21, 5.481, 20.84], [4.567, 10.815, 18.278], [9.622, 10.729, 20.357], [1.524, 5.481, 22.362], [8.236, 0.498, 11.655], [9.704, 10.592, 18.255], [1.523, 1.98, 22.368], [6.78, 8.982, 22.366], [7.097, 10.73, 20.548], [5.623, 3.731, 21.938], [5.681, 8.979, 18.629], [6.751, 9.932, 13.539], [7.098, 7.232, 20.554], [5.63, 10.729, 21.939], [1.847, 10.731, 20.552], [4.373, 10.727, 20.358], [0.944, 3.359, 17.608], [9.623, 7.232, 20.354], [1.343, 3.863, 15.18], [2.966, 8.982, 20.841], [2.959, 1.981, 20.841], [3.298, 1.938, 18.669], [3.077, 5.412, 18.648], [1.849, 7.232, 20.546], [3.419, 1.985, 14.665], [0.374, 3.729, 21.941], [0.601, 1.284, 15.096], [8.215, 8.981, 20.842], [1.53, 8.979, 22.364], [3.18, 9.206, 18.718], [2.477, 6.144, 14.799], [8.492, 5.458, 18.772], [1.211, 9.13, 15.15], [8.317, 7.421, 16.581], [9.173, 5.222, 14.353], [2.494, 7.848, 13.838], [3.247, 4.127, 13.457], [10.416, 3.945, 13.72], [1.722, 2.58, 12.564], [7.13, 5.715, 15.199], [8.754, 1.948, 18.625]]}, "run_times": ["melt and quench of 2 cells with the learned potential PET-MAD, 64 runs (155 atoms): 3,767 to 5,596 s each on 4 vCPUs (AMD EPYC, Intel Xeon).", "r²SCAN relaxation, 128 runs (155 atoms): 109 to 782 s each on 16 vCPUs (AMD EPYC, Intel Xeon).", "HSE06 single point, 3 runs (155 atoms): 532 to 714 s each on 16 vCPUs (AMD EPYC, Intel Xeon)."]}